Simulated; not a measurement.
{"formula": "Y2Ru3", "space_group": "Cmce", "property": "electric field gradients and quadrupole couplings", "method": {"name": "r²SCAN", "program": "dft", "known_error": "In our tests on 74 crystals, 83 quadrupole couplings of various elements lay typically 10% from the measured ones, and within 25% four times in five, though small ones can be far off."}, "notes": ["The gradients are for atoms at rest. Vzz is the tensor's principal value of largest size. A coupling is the size of eQVzz/h, for the isotope's tabulated quadrupole moment Q (Stone, IAEA, INDC(NDS)-0833, 2021). A site's number counts its element's sites in the structure's order."], "caution": "Some of these results are doubtful; see the notes after them.", "structure": {"cell": {"a": 5.868, "b": 9.54, "c": 7.139}, "sites": [["Y", "8f", 0, 0.1673, 0.4016], ["Ru", "4a", 0, 0, 0], ["Ru", "8e", 0.25, 0.4209, 0.25]], "relaxed_in": "r²SCAN", "starting_structure": "a calculated one from the Alexandria database"}, "values": {"sites": {"Y": {"Vzz_1e21_V_per_m2": 4.71, "asymmetry": 0.7}, "Ru1": {"Vzz_1e21_V_per_m2": -4.58, "asymmetry": 0.65, "Vzz_axis": "at 81° to its shortest bond (to Ru)", "isotope": "101Ru", "quadrupole_coupling_size_MHz": 51.0, "highest_NQR_line_MHz": 14.3}, "Ru2": {"Vzz_1e21_V_per_m2": -9.2, "asymmetry": 0.82, "Vzz_axis": "at 70° to its shortest bond (to Ru)", "isotope": "101Ru", "quadrupole_coupling_size_MHz": 102, "highest_NQR_line_MHz": 27.9}}}, "ground_state": {"method": "r²SCAN", "program": "dft", "energy_above_hull_meV_per_atom": 61, "magnetic_order": "none"}, "notes_on_the_results": {"notes": ["By Löwdin's projections, Ru1's d orbitals hold 7.26 electrons, and dxy + dx²−y² − (dxz + dyz)/2 − dz² is −0.31, with z along the axis of Vzz; Ru2's d orbitals hold 7.45 electrons, and dxy + dx²−y² − (dxz + dyz)/2 − dz² is −0.05, with z along the axis of Vzz. These counts move charge from anions to cations, so they compare only between sites with like neighbours, and to about 0.03 electron. A positive imbalance makes Vzz more positive, but uneven p orbitals, which aren't counted, often outweigh it.", "At Y, a coarser mesh of k-points may change the gradient by up to a quarter, or by 0.04 × 10²¹ V/m² where it is small.", "Where the asymmetry is near 1, Vzz's sign and axis say little."]}, "run_times": {"this_property": ["r²SCAN single point with electric field gradients, 2 runs (10 atoms): 18 s (960 k-points) and 21 s (1,920 k-points) on 16 vCPUs (AMD EPYC).", "r²SCAN single point (10 atoms, 480 k-points): 50 s on 4 vCPUs (Intel Xeon).", "Together these used 14 vCPU-minutes."]}}